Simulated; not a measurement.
{"formula": "Y3Cu5", "space_group": "Cmcm", "property": "plasma frequency and Fermi velocity", "method": {"name": "r²SCAN", "program": "The DFT code and BoltzTraP2 26.3.1", "known_error": "In our tests on 28 metals, its plasma frequencies missed the measured ones by 13% in the median and were mostly too high, most of all in the magnets Fe and FeSn, at 1.7 and 2.6 times the measured."}, "notes": ["BoltzTraP2 interpolated the bands from 2320 irreducible k-points. The sums over the Fermi surface are at 300 K, without spin–orbit coupling. The plasma frequency is Drude's, unscreened. All electrons are taken to have one mean free path λ, which isn't calculated. Correlations that make electrons heavier are left out."], "values": {"plasma_frequency_eV": 3.2, "rms_fermi_velocity_1e5_m_per_s": 3.37, "resistivity_times_mean_free_path_1e-16_ohm_m2": 18.0, "lowest_plasma_frequency_eV": 2.29, "highest_plasma_frequency_eV": 4.04, "resistivity_times_mean_free_path_along_best_axis_1e-16_ohm_m2": 12.5, "resistivity_times_mean_free_path_along_worst_axis_1e-16_ohm_m2": 29.0}, "structure": {"cell": {"a": 4.118, "b": 9.96, "c": 14.628}, "sites": [["Y", "4c", 0, 0.1261, 0.25], ["Y", "8f", 0, 0.4069, 0.1009], ["Cu", "4c", 0, 0.8337, 0.25], ["Cu", "8f", 0, 0.1133, 0.0404], ["Cu", "8f", 0, 0.2959, 0.6031]], "relaxed_in": "r²SCAN", "starting_structure": "a calculated one from the Open Quantum Materials Database"}, "ground_state": {"method": "r²SCAN", "program": "dft", "energy_above_hull_meV_per_atom": 6, "magnetic_order": "none"}, "notes_on_the_results": {"notes": ["The plasma frequency is 4.04 eV along a, 3.02 along c and 2.29 along b, with a root mean square of 3.20. On their own k-mesh, these sums have 0.64 states per eV and atom at the Fermi level.", "The resistivity times λ is 12.5 × 10⁻¹⁶ Ω m² along a, 19.2 along c and 29.0 along b, with a harmonic mean of 18.0."]}, "run_times": {"this_property": ["r²SCAN single point with band energies, 13 runs (16 atoms, 160 k-points): from 15 s (bands at 60 k-points) to 62 s (bands at 580 k-points) on 16 vCPUs (Intel Xeon), summing to 9.0 min.", "BoltzTraP2, band interpolation and Boltzmann transport, 5 runs (16 atoms, 11 bands): from 2 s (60 irreducible k-points) to 28 s (2,320 irreducible k-points) on 4 vCPUs (AMD EPYC), summing to 41 s.", "Together these used 2.4 vCPU-hours."]}}